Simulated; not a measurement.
{"formula": "Ca2Ru3CuGe4", "space_group": "P-4m2", "property": "Mössbauer parameters", "of": {"nucleus": "99Ru"}, "method": {"name": "r²SCAN", "program": "dft", "known_error": "In our tests its isomer shifts missed 11 measured ones by 0.06 mm/s on average, of a range of 1.9."}, "notes": ["The parameters are for atoms at rest. Velocities are for the γ ray of 89.4 keV. The coupling is eQVzz, for the excited level's tabulated quadrupole moment Q of +231 mb (Stone, IAEA, INDC(NDS)-0833, 2021). A site's number counts its element's sites in the structure's order.", "The hyperfine field rests on the calculated magnetic order, leaves out its orbital and dipolar parts, which can be as large, and isn't given as a value. In our tests on two oxides, with parallel spins, it was 0.9 and 2.9 times the measured one.", "The isomer shift is against Ru metal, from the density at the nucleus by a straight line that is fitted to the measured shifts of 11 sites. Four of those are complex ions, which we calculated in salts of our own choice. We haven't compared this nucleus's calculated couplings with measured ones.", "The gradients are those of the magnetic state, whose order, uneven filling of the orbitals or slight distortion can give a site a gradient or an asymmetry that the structure's symmetry forbids."], "caution": "The crystal's structure or ground state is in some doubt; see the notes after the results.", "structure": {"cell": {"a": 4.159, "c": 10.34}, "sites": [["Ca", "2g", 0, 0.5, 0.2442], ["Ru", "1a", 0, 0, 0], ["Ru", "1b", 0.5, 0.5, 0], ["Ru", "1c", 0.5, 0.5, 0.5], ["Cu", "1d", 0, 0, 0.5], ["Ge", "2g", 0, 0.5, 0.6241], ["Ge", "2g", 0, 0.5, 0.8804]], "relaxed_in": "r²SCAN", "starting_structure": "a calculated one, made by putting other elements into a structure from the Materials Project or the Crystallography Open Database and relaxing it with the learned potential PET-OMat"}, "values": {"sites": {"Ru1": {"isomer_shift_mm_per_s": -0.45, "quadrupole_coupling_mm_per_s": 0.47, "Vzz_1e21_V_per_m2": 6.03, "asymmetry": 0, "Vzz_axis": "along c", "contact_hyperfine_field_T": null}, "Ru2": {"isomer_shift_mm_per_s": -0.44, "quadrupole_coupling_mm_per_s": 0.5, "Vzz_1e21_V_per_m2": 6.39, "asymmetry": 0, "Vzz_axis": "along c", "contact_hyperfine_field_T": null}, "Ru3": {"isomer_shift_mm_per_s": -0.43, "quadrupole_coupling_mm_per_s": -0.56, "Vzz_1e21_V_per_m2": -7.29, "asymmetry": 0, "Vzz_axis": "along c", "contact_hyperfine_field_T": null}}, "mean_isomer_shift_mm_per_s": -0.44}, "ground_state": {"method": "r²SCAN", "program": "dft", "energy_above_hull_meV_per_atom": 40, "magnetic_order": "antiferromagnetic", "kind_of_order_is_decided_in_this_method": false}, "notes_on_the_results": {"notes": ["At Ru1 the calculation gives a contact hyperfine field of zero.", "At Ru2 the calculation gives a contact hyperfine field of zero.", "At Ru3 the calculation gives a contact hyperfine field of size 1.7 T.", "By Löwdin's projections, Ru1's d orbitals hold 7.54 electrons, and dxy + dx²−y² − (dxz + dyz)/2 − dz² is −0.16, with z along the axis of Vzz; Ru2's d orbitals hold 7.53 electrons, and dxy + dx²−y² − (dxz + dyz)/2 − dz² is −0.15, with z along the axis of Vzz; Ru3's d orbitals hold 7.53 electrons, and dxy + dx²−y² − (dxz + dyz)/2 − dz² is −0.16, with z along the axis of Vzz. These counts move charge from anions to cations, so they compare only between sites with like neighbours, and to about 0.03 electron. A positive imbalance makes Vzz more positive, but uneven p orbitals, which aren't counted, often outweigh it.", "The remaining notes are on the crystal's structure and ground state.", "The magnetic order is undecided, since the lowest states are too close to rank with confidence. Only some starts reach its moments, and DFT often gives such a metal moments that the real one lacks, so this one's may not be real."]}, "run_times": {"this_property": ["r²SCAN single point with electric field gradients, 2 runs (20 atoms, spin-polarised): 2.0 min (243 k-points) and 4.1 min (512 k-points) on 16 vCPUs (AMD EPYC).", "r²SCAN single point (20 atoms, 243 k-points, spin-polarised): 90 s on 16 vCPUs (AMD EPYC).", "Together these used 2.0 vCPU-hours."]}}